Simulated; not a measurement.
{"property": "core-level binding energies and their shifts (XPS)", "molecule": "Y(MeCp)3", "molecule_name": "tris(methylcyclopentadienyl)yttrium", "structure_from": "One conformer of a single free molecule, which r²SCAN+rVV10 in our DFT code relaxed from the learned potential OrbMol's. Some such vapours are largely dimers, and some of these compounds may never have been made.", "series": ["Core levels of compounds of Y, as free molecules, changing the ligands"], "definition": "A binding energy is the energy that takes one electron out of that atom's core shell, with the other electrons relaxed and the nuclei held, as in the main line of an X-ray photoelectron spectrum (XPS). It counts from the vacuum level. A shift is this line less the other, so that a positive one is a higher binding energy. Its initial-state part is the change in the depth of the shell's Kohn–Sham level without a hole, and its final-state part is the rest, which is negative where the hole is better screened. Satellites, multiplets and vibrations are left out.", "method": "Plane-wave PAW DFT in VASP 6.6.1, in r²SCAN, HSE06, RPBE and PBEsol, all on that one structure, with a cutoff of 450 eV, real-space projectors, Gaussian smearing of 0.05 eV and a cube 18 Å wide, with the Coulomb kernel cut off. The PAW files are Y_sv, C and H. Each energy is the difference of two self-consistent total energies, with and without the hole (ΔSCF). The hole is spherical and has no spin, and the rest of the core is frozen. The runs have no spin. The electron leaves the molecule. With a hole the bands' fillings are held, with few or no empty bands, so VASP's warnings of too few bands and of their order are expected. The energy is minimised until a step gains under 3 meV, or for at most 40 steps (twice, if those still gain over 30), in PBEsol from the ground state's orbitals, and then in each other functional from the last one's. That aims at the state which grows out of the ground state, though where the hole pulls an empty level down, electrons can drift into it. Charges are Bader's, from critic2, and count the hole's own. They're only a rough guide to a shift, since a hole makes its atom's basin swell, and the border between two atoms of one element moves easily.", "scale": "The calculation gives only differences, so each functional is made to match one measured line of each element, which no shift depends on: Y 3d5/2 at 155.8 eV from the Fermi level in yttrium (as given by the X-Ray Data Booklet), with HSE06 made to match r²SCAN on YCp3 gas instead; C 1s at 290.84 eV in CH4 gas (as given by Wang and Chong, 2025). ", "known_errors": "Our lab check was on free molecules. r²SCAN missed 90 measured shifts between two gases or two atoms of one by 0.14 eV on average, or 7% of their mean size (HSE06 by 0.16 eV, RPBE by 0.21 eV and PBEsol by 0.17 eV), and by 0.8 at most, and had the right sign in 86 of the 86 of 0.2 eV or more. That met our own marks. It didn't cover all of this molecule's elements. A transition metal's own line in a compound is less sure: r²SCAN missed 6 measured shifts of Ti, Cr, Fe and Co between gases by 0.45 eV on average, or 18% (HSE06 by 0.30 eV). The scale of Y is set in a metallic crystal, and carries over to other materials less well. On such scales r²SCAN's binding energies of gases were off from measurements by -0.1 to +0.1 eV for Sn, -1.2 to -0.3 eV for Ti, -1.1 to -0.3 eV for Cr, +0.3 to +0.4 eV for Fe and +0.2 to +0.9 eV for Co (at most 0.3%), and no other element was tested. A distance between such a line and another element's has that error too, and shifts between like compounds should be surer. On the molecules by which we chose the PAW files, r²SCAN's shifts differed on average from those of all-electron PySCF, whose whole core relaxes, by 0.01 eV for Y (1%; 3 molecules; 0.03 eV in the final-state part alone) and 0.05 eV for C (1%; 10 molecules; 0.03 eV in the final-state part alone). A line also depends on its structure: bonds 0.02 Å shorter moved one molecule's Hf 4f by 0.22 eV.", "lines": [{"line": "Y 3d5/2", "atom": "Y1", "which_is": "Y bonded to 15 C", "atoms_like_it_with_itself": 1, "bond_lengths_ang": {"C": "2.65 to 2.72"}, "binding_energy_eV": {"r²SCAN": 162.35, "HSE06": 162.37, "RPBE": 162.21, "PBEsol": 162.23}, "shifts": [{"from": "free YCp3's Y bonded to 15 C", "eV": {"r²SCAN": -0.31, "HSE06": -0.3, "RPBE": -0.3, "PBEsol": -0.31}, "initial-state_part_in_r²SCAN_eV": -0.2, "final-state_part_in_r²SCAN_eV": -0.11}], "in_r²SCAN": {"bader_charge_without_and_with_the_hole_e": [1.93, 1.97]}}, {"line": "C 1s", "atom": "C2", "which_is": "C bonded to H, 2 C and Y", "atoms_like_it_with_itself": 6, "bond_lengths_ang": {"H": [1.08], "C": [1.41, 1.41], "Y": [2.72]}, "binding_energy_eV": {"r²SCAN": 289.3, "HSE06": 289.36, "RPBE": 289.22, "PBEsol": 289.41}, "shifts": [{"from": "free CH4's C bonded to 4 H", "eV": {"r²SCAN": -1.54, "HSE06": -1.48, "RPBE": -1.62, "PBEsol": -1.43}, "initial-state_part_in_r²SCAN_eV": 0.27, "final-state_part_in_r²SCAN_eV": -1.81}], "in_r²SCAN": {"bader_charge_without_and_with_the_hole_e": [-0.1, -1.28]}}, {"line": "C 1s", "atom": "C3", "which_is": "C bonded to 3 C and Y", "atoms_like_it_with_itself": 3, "bond_lengths_ang": {"C": [1.41, 1.42, 1.5], "Y": [2.69]}, "binding_energy_eV": {"r²SCAN": 289.73, "HSE06": 289.79, "RPBE": 289.62, "PBEsol": 289.87}, "shifts": [{"from": "free CH4's C bonded to 4 H", "eV": {"r²SCAN": -1.11, "HSE06": -1.05, "RPBE": -1.22, "PBEsol": -0.97}, "initial-state_part_in_r²SCAN_eV": 0.7, "final-state_part_in_r²SCAN_eV": -1.81}], "in_r²SCAN": {"bader_charge_without_and_with_the_hole_e": [-0.18, -1.25]}}, {"line": "C 1s", "atom": "C4", "which_is": "C bonded to 3 H and C", "atoms_like_it_with_itself": 3, "bond_lengths_ang": {"H": [1.09, 1.09, 1.09], "C": [1.5]}, "binding_energy_eV": {"r²SCAN": 290.56, "HSE06": 290.58, "RPBE": 290.49, "PBEsol": 290.56}, "shifts": [{"from": "free CH4's C bonded to 4 H", "eV": {"r²SCAN": -0.28, "HSE06": -0.26, "RPBE": -0.36, "PBEsol": -0.28}, "initial-state_part_in_r²SCAN_eV": 0.63, "final-state_part_in_r²SCAN_eV": -0.91}], "in_r²SCAN": {"bader_charge_without_and_with_the_hole_e": [0.03, -1.11]}}, {"line": "C 1s", "atom": "C5", "which_is": "C bonded to H, 2 C and Y", "atoms_like_it_with_itself": 6, "bond_lengths_ang": {"H": [1.08], "C": [1.41, 1.42], "Y": [2.65]}, "binding_energy_eV": {"r²SCAN": 289.42, "HSE06": 289.48, "RPBE": 289.33, "PBEsol": 289.52}, "shifts": [{"from": "free CH4's C bonded to 4 H", "eV": {"r²SCAN": -1.42, "HSE06": -1.36, "RPBE": -1.51, "PBEsol": -1.32}, "initial-state_part_in_r²SCAN_eV": 0.37, "final-state_part_in_r²SCAN_eV": -1.79}], "in_r²SCAN": {"bader_charge_without_and_with_the_hole_e": [-0.25, -1.28], "range_of_the_like_atoms'_initial-state_shifts_from_this_one_eV": [0.0, 0.06]}}], "agreement_of_the_functionals": {"shifts_whose_sign_they_agree_on": 5, "shifts_whose_sign_they_disagree_on": 0, "their_mean_span": "0.15 eV, or 16% of the shifts' mean size"}, "structure": {"about": "In Å. The atoms with lines are numbered.", "atoms": ["Y1 0.00 0.00 0.00", "C2 0.56 0.66 2.58", "C3 -0.97 1.48 -2.04", "C4 -2.12 2.40 -1.81", "C5 1.64 1.85 0.95", "C 0.35 2.39 1.10", "C -0.33 1.65 2.11", "C -1.71 1.93 2.63", "C 1.77 0.77 1.86", "H -0.06 3.23 0.57", "H -1.68 2.69 3.41", "H -2.37 2.31 1.84", "H -2.17 1.04 3.06", "H 0.34 -0.07 3.34", "H 2.65 0.15 2.00", "H 2.40 2.20 0.27", "C 0.40 1.81 -1.99", "C -1.05 0.12 -2.43", "C 0.26 -0.38 -2.61", "C 1.16 0.67 -2.32", "H 0.80 2.78 -1.71", "H -1.86 3.22 -1.15", "H -2.98 1.88 -1.38", "H -2.46 2.84 -2.76", "H -1.97 -0.43 -2.59", "H 0.53 -1.38 -2.92", "H 2.24 0.62 -2.37", "C -1.24 -1.72 1.59", "C -1.96 -1.81 0.37", "C -3.39 -1.42 0.17", "C -1.11 -2.42 -0.57", "C 0.13 -2.67 0.04", "C 0.04 -2.26 1.39", "H -1.64 -1.33 2.52", "H -4.07 -2.23 0.46", "H -3.60 -1.19 -0.88", "H -3.67 -0.55 0.77", "H -1.36 -2.62 -1.60", "H 0.99 -3.14 -0.42", "H 0.83 -2.33 2.14"]}, "run_times": ["the ground state of a molecule in VASP, in PBEsol and then RPBE and then r²SCAN and then HSE06 (40 atoms): 328 s on 16 vCPUs (Intel Xeon).", "a core hole of a molecule in VASP, in PBEsol and then RPBE and then r²SCAN and then HSE06, 5 runs (40 atoms): 275 to 380 s each on 16 vCPUs (AMD EPYC, Intel Xeon)."]}